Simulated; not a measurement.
{"material": "monolayer α-In₂Se₃ (octahedral In down) on PdBi₂", "family": "contacts to monolayer semiconductors", "design": {"channel": "octa-down-In2Se3", "contact": "PdBi2", "face": null}, "system": "monolayer α-In₂Se₃ (octahedral In down) on PdBi₂", "channel": "α-In₂Se₃ (octahedral In down)", "contact": "PdBi₂", "contact_structure": "β", "contact_face": "(001)", "method": "One unstrained sheet on a slab of the contact, relaxed in r²SCAN+rVV10 by our DFT code, with 0.1 eV of Gaussian smearing, from a structure that the learned potential PET-MAD had chosen and relaxed. The free sheet's HSE06 band edges, with spin–orbit shifts from r²SCAN in VASP, are placed by the electrostatic potential at the sheet's innermost atoms. The values are the cells' weighted mean.", "check_against_measurements": {"summary": "Against published spectra of 18 monolayers on clean conductors (such as those of Bruix et al.), hole barriers were 0.20 eV off (root mean square, and 0.64 at worst), and the change from one channel to another 0.13 eV off, while three monolayer transistors' electron barriers (Xing et al. and Liu et al.) were 0.16 to 0.63 eV under the calculated ones. The change from one contact to another is much less sure: in those spectra it was 0.23 eV off, no better than predicting no change (0.20), and in devices, mostly of thicker flakes that were calculated as one sheet, it was 0.34 eV off against 0.42, a gain that rests on one laboratory's series, with only 5 of 14 large calculated changes measured at half their size or more. One more measured contact gave no result, as its relaxation didn't settle. A later comparison, with one spectrum each of MoSSe, WSSe, PtTe₂, phosphorene, arsenene and PbI₂ (such as that of Sakano et al.), was worse: their hole barriers were 0.38 eV off (0.73 for phosphorene), and a change of channel 0.41 eV, against 0.73 for predicting none. Beyond those, only the dichalcogenides of Mo and W, PtSe₂, InSe and GaSe were compared. The other properties, the metallic compounds and most of the other contacts weren't.", "properties": {"electron barrier": {"bar": "missed, with an error of 0.23 eV in a change of contact in spectra, against 0.20 for predicting no change, though it met the bar in devices and, over all the spectra, for a change of channel", "least_change_taken_as_resolved": "0.45 eV"}, "hole barrier": {"bar": "missed, with an error of 0.23 eV in a change of contact in spectra, against 0.20 for predicting no change, though it met the bar in devices and, over all the spectra, for a change of channel", "least_change_taken_as_resolved": "0.45 eV"}}, "failed": {"a barrier's change between two contacts, against spectra": "an error in a change of 0.23 eV, against a bar of 0.40 and 0.20 for predicting no change, though it beat that against devices"}}, "limits": "This is an ideal, clean and static contact to an undoped sheet, unlike a metal that is evaporated straight onto one. The free sheet's edges are moved rigidly, which leaves out the contact's screening of the gap and the mixing of their states. Barriers read from transistors can be far lower. Only pure Fe, Co and Ni have spin, and no charge density wave is looked for, though a contact's free top layer can relax into one. The sheet can shift one thin slab's work function by up to about 0.3 eV.", "notes": ["its edges are moved with the potential at its middle, so once carriers enter a band that lies on one side, the barriers can be off by about 0.3 eV"], "caution": "Some of these results are doubtful; see the notes after them.", "definitions": "The electron barrier is the sheet's conduction edge less the Fermi level, and the hole barrier the Fermi level less its valence edge. The spacing is between the two facing planes of atoms. The work of separation parts the two without letting either relax.", "free_sheet": {"structure": "α", "lattice_A": [4.028, 4.028], "ionisation_energy_eV": 6.893, "electron_affinity_eV": 5.355}, "values": {"electron_barrier_eV": -0.474, "hole_barrier_eV": 2.012, "work_function_of_slab_underside_eV": 3.774, "vacuum_level_change_on_adding_sheet_eV": 0.049, "rigid_work_of_separation_J_per_m2": 0.484, "spacing_between_outer_planes_A": 3.053}, "cells": [{"contact_thickness": "2 layers", "contact_strains": [0.0363, -0.0427], "area_A2": 112.4, "weight": 1, "values": {"electron_barrier_eV": -0.474, "hole_barrier_eV": 2.012, "work_function_of_slab_underside_eV": 3.774, "vacuum_level_change_on_adding_sheet_eV": 0.049, "rigid_work_of_separation_J_per_m2": 0.484, "spacing_between_outer_planes_A": 3.053}, "largest_force_eV_per_A": 0.03, "structure_from_learned_potential": {"cell_A": [[0.0, 6.976, 0.0], [-16.111, 0.0, 0.0], [0.0, 0.0, 33.995]], "symbols": ["Se", "In", "Se", "In", "Se", "Se", "In", "Se", "In", "Se", "Se", "In", "Se", "In", "Se", "Se", "In", "Se", "In", "Se", "Se", "In", "Se", "In", "Se", "Se", "In", "Se", "In", "Se", "Se", "In", "Se", "In", "Se", "Se", "In", "Se", "In", "Se", "Bi", "Bi", "Bi", "Bi", "Bi", "Bi", "Bi", "Bi", "Bi", "Bi", "Pd", "Pd", "Pd", "Pd", "Pd", "Pd", "Pd", "Pd", "Pd", "Pd", "Bi", "Bi", "Bi", "Bi", "Bi", "Bi", "Bi", "Bi", "Bi", "Bi", "Bi", "Bi", "Bi", "Bi", "Bi", "Bi", "Bi", "Bi", "Bi", "Bi", "Pd", "Pd", "Pd", "Pd", "Pd", "Pd", "Pd", "Pd", "Pd", "Pd", "Bi", "Bi", "Bi", "Bi", "Bi", "Bi", "Bi", "Bi", "Bi", "Bi"], "positions_A": [[-22.56, 5.175, 26.992], [-22.561, 7.502, 25.768], [-22.562, 7.508, 23.235], [-20.547, 6.35, 21.6], [-22.563, 5.177, 20.242], [-24.573, 8.664, 26.994], [-24.576, 10.989, 25.769], [-24.576, 11.002, 23.235], [-22.564, 9.829, 21.613], [-24.573, 8.675, 20.227], [-18.531, 5.175, 26.994], [-18.535, 7.501, 25.77], [-18.536, 7.512, 23.236], [-16.518, 6.343, 21.616], [-18.528, 5.184, 20.237], [-20.546, 8.664, 26.995], [-20.546, 10.989, 25.769], [-20.548, 11.003, 23.235], [-18.542, 9.834, 21.606], [-20.554, 8.675, 20.227], [-14.504, 5.176, 26.994], [-14.505, 7.501, 25.769], [-14.506, 7.518, 23.235], [-12.498, 6.343, 21.615], [-14.508, 5.191, 20.224], [-16.518, 8.663, 26.993], [-16.518, 10.99, 25.768], [-16.519, 10.996, 23.235], [-14.508, 9.841, 21.591], [-16.529, 8.666, 20.241], [-10.477, 5.175, 26.993], [-10.476, 7.501, 25.769], [-10.477, 7.512, 23.236], [-8.469, 6.35, 21.599], [-10.487, 5.184, 20.237], [-12.489, 8.664, 26.993], [-12.492, 10.99, 25.768], [-12.494, 10.996, 23.234], [-10.475, 9.834, 21.606], [-12.488, 8.666, 20.239], [-12.882, 3.527, 17.232], [-9.643, 3.498, 17.168], [-6.451, 3.498, 17.112], [-3.258, 3.498, 17.167], [-0.022, 3.526, 17.232], [-12.903, 0.006, 17.128], [-9.703, 0.021, 17.19], [-6.452, 0.044, 17.233], [-3.2, 0.022, 17.191], [0.003, 0.007, 17.132], [-14.51, 1.873, 15.5], [-11.302, 1.822, 15.48], [-8.076, 1.664, 15.452], [-4.831, 1.662, 15.451], [-1.605, 1.815, 15.479], [-14.51, 5.144, 15.454], [-11.268, 5.182, 15.467], [-8.055, 5.35, 15.477], [-4.854, 5.351, 15.478], [-1.638, 5.189, 15.469], [-12.887, 3.501, 13.656], [-9.651, 3.5, 13.715], [-6.453, 3.507, 13.764], [-3.255, 3.5, 13.718], [-0.021, 3.501, 13.657], [-12.907, 0.017, 13.762], [-9.704, 0.011, 13.691], [-6.454, 0.016, 13.637], [-3.203, 0.011, 13.689], [0.001, 0.017, 13.76], [-11.278, 5.232, 10.48], [-8.056, 5.232, 10.48], [-4.833, 5.232, 10.48], [-1.611, 5.232, 10.48], [-14.5, 5.232, 10.48], [-11.278, 1.744, 10.48], [-8.056, 1.744, 10.48], [-4.833, 1.744, 10.48], [-1.611, 1.744, 10.48], [-14.5, 1.744, 10.48], [-12.889, 3.488, 8.73], [-9.667, 3.488, 8.73], [-6.444, 3.488, 8.73], [-3.222, 3.488, 8.73], [0.0, 3.488, 8.73], [-12.889, 0.0, 8.73], [-9.667, 0.0, 8.73], [-6.444, 0.0, 8.73], [-3.222, 0.0, 8.73], [0.0, 0.0, 8.73], [-11.278, 5.232, 7.0], [-8.056, 5.232, 7.0], [-4.833, 5.232, 7.0], [-1.611, 5.232, 7.0], [-14.5, 5.232, 7.0], [-11.278, 1.744, 7.0], [-8.056, 1.744, 7.0], [-4.833, 1.744, 7.0], [-1.611, 1.744, 7.0], [-14.5, 1.744, 7.0]]}, "structure_after_dft": {"cell_A": [[0.0, 6.976, 0.0], [-16.111, 0.0, 0.0], [0.0, 0.0, 33.995]], "symbols": ["Se", "In", "Se", "In", "Se", "Se", "In", "Se", "In", "Se", "Se", "In", "Se", "In", "Se", "Se", "In", "Se", "In", "Se", "Se", "In", "Se", "In", "Se", "Se", "In", "Se", "In", "Se", "Se", "In", "Se", "In", "Se", "Se", "In", "Se", "In", "Se", "Bi", "Bi", "Bi", "Bi", "Bi", "Bi", "Bi", "Bi", "Bi", "Bi", "Pd", "Pd", "Pd", "Pd", "Pd", "Pd", "Pd", "Pd", "Pd", "Pd", "Bi", "Bi", "Bi", "Bi", "Bi", "Bi", "Bi", "Bi", "Bi", "Bi", "Bi", "Bi", "Bi", "Bi", "Bi", "Bi", "Bi", "Bi", "Bi", "Bi", "Pd", "Pd", "Pd", "Pd", "Pd", "Pd", "Pd", "Pd", "Pd", "Pd", "Bi", "Bi", "Bi", "Bi", "Bi", "Bi", "Bi", "Bi", "Bi", "Bi"], "positions_A": [[-22.561, 5.159, 26.97], [-22.561, 7.483, 25.744], [-22.56, 7.524, 23.207], [-20.538, 6.372, 21.567], [-22.56, 5.202, 20.204], [-24.573, 8.654, 26.966], [-24.577, 10.977, 25.742], [-24.572, 11.023, 23.208], [-22.56, 9.846, 21.574], [-24.572, 8.688, 20.177], [-18.53, 5.164, 26.968], [-18.536, 7.486, 25.742], [-18.529, 7.53, 23.206], [-16.509, 6.359, 21.571], [-18.53, 5.2, 20.189], [-20.548, 8.654, 26.967], [-20.545, 10.977, 25.743], [-20.548, 11.023, 23.208], [-18.544, 9.853, 21.569], [-20.548, 8.688, 20.177], [-14.505, 5.167, 26.967], [-14.505, 7.489, 25.742], [-14.504, 7.536, 23.208], [-12.499, 6.36, 21.571], [-14.504, 5.198, 20.172], [-16.521, 8.649, 26.969], [-16.517, 10.973, 25.744], [-16.521, 11.014, 23.207], [-14.504, 9.862, 21.568], [-16.519, 8.69, 20.2], [-10.48, 5.164, 26.968], [-10.474, 7.486, 25.742], [-10.48, 7.53, 23.206], [-8.471, 6.372, 21.567], [-10.478, 5.2, 20.188], [-12.489, 8.648, 26.969], [-12.493, 10.972, 25.743], [-12.488, 11.014, 23.206], [-10.465, 9.853, 21.568], [-12.49, 8.69, 20.199], [-12.881, 3.524, 17.141], [-9.663, 3.491, 17.124], [-6.443, 3.473, 17.121], [-3.224, 3.49, 17.126], [-0.001, 3.523, 17.145], [-12.893, -0.013, 17.128], [-9.669, 0.021, 17.145], [-6.442, 0.044, 17.153], [-3.214, 0.022, 17.14], [0.005, -0.013, 17.126], [-14.5, 1.787, 15.385], [-11.297, 1.749, 15.375], [-8.072, 1.726, 15.367], [-4.815, 1.727, 15.367], [-1.588, 1.756, 15.373], [-14.501, 5.213, 15.364], [-11.251, 5.251, 15.369], [-8.045, 5.277, 15.384], [-4.842, 5.276, 15.385], [-1.634, 5.241, 15.368], [-12.883, 3.498, 13.616], [-9.661, 3.497, 13.628], [-6.444, 3.499, 13.64], [-3.228, 3.497, 13.625], [-0.003, 3.498, 13.61], [-12.895, 0.009, 13.627], [-9.672, 0.01, 13.61], [-6.444, 0.011, 13.609], [-3.215, 0.01, 13.614], [0.006, 0.009, 13.629], [-11.278, 5.232, 10.621], [-8.056, 5.232, 10.621], [-4.833, 5.232, 10.621], [-1.611, 5.232, 10.621], [-14.5, 5.232, 10.621], [-11.278, 1.744, 10.621], [-8.056, 1.744, 10.621], [-4.833, 1.744, 10.621], [-1.611, 1.744, 10.621], [-14.5, 1.744, 10.621], [-12.889, 3.488, 8.873], [-9.667, 3.488, 8.873], [-6.444, 3.488, 8.873], [-3.222, 3.488, 8.873], [0.0, 3.488, 8.873], [-12.889, 0.0, 8.873], [-9.667, 0.0, 8.873], [-6.444, 0.0, 8.873], [-3.222, 0.0, 8.873], [0.0, 0.0, 8.873], [-11.278, 5.232, 7.116], [-8.056, 5.232, 7.116], [-4.833, 5.232, 7.116], [-1.611, 5.232, 7.116], [-14.5, 5.232, 7.116], [-11.278, 1.744, 7.116], [-8.056, 1.744, 7.116], [-4.833, 1.744, 7.116], [-1.611, 1.744, 7.116], [-14.5, 1.744, 7.116]]}}], "notes_on_the_results": {"known_limit": "For monolayer α-In₂Se₃ (octahedral In down) on PdBi₂, the barriers depend on where in the sheet its HSE06 edges are lined up. If r²SCAN+rVV10's potential is read at the face that is away from the contact, in place of the innermost atoms, the electron barrier is about 0.27 eV higher, and the hole barrier as much lower, which is 18% of the sheet's gap. Which reading is the better is untested here, so that is an uncertainty, and not a correction. Both come from the same runs of our DFT code, and differ because the contact doesn't shift the potential evenly through the sheet.", "notes": ["the sheet is polar, so its ionisation energy and affinity are those of the side that faces the contact; on the free sheet's far side the vacuum level differs from that side's by −1.36 eV, in r²SCAN", "in the slab's own method the sheet's conduction edge lies at −0.61 eV from the Fermi level, so with 0.1 eV of smearing electrons enter that band and hold the Fermi level there; the electron barrier uses HSE06's edge with its spin–orbit shift, which lies at +0.13 eV from that one"]}, "run_times": ["starting structure from the learned potential PET-MAD (100 atoms): 51 s on 16 vCPUs (AMD EPYC).", "r²SCAN+rVV10 relaxation in our DFT code (100 atoms): 1,004 s on 60 vCPUs (Intel Xeon).", "r²SCAN+rVV10 single point in our DFT code (100 atoms): 470 s on 60 vCPUs (AMD EPYC).", "r²SCAN+rVV10 single points on the whole and its two parts in our DFT code (100 atoms): 590 s on 60 vCPUs (Intel Xeon)."]}